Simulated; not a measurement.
{"formula": "Y2Mo3O12", "space_group": "Pbcn", "property": "phonon spectrum", "method": {"name": "harmonic phonons by finite displacements in r²SCAN", "program": "The DFT code for the forces and phonopy 4.13 for the dynamical matrices, with our own scripts for the force constants, their interpolation and the sums", "known_error": "In our tests of r²SCAN on insulators without moments, the highest optical frequency at Γ, without any longitudinal shift, was typically 1.3% from the measured one (91 crystals) and the entropy at 298 K 1.2% (62), with nine in ten within about 6 and 4%, but one soft polar mode was 30% too low. Those tests had phonopy's usual interpolation, and not this one, which hasn't been tested against measurement. It's least sure for the softest sound waves, which it can make too stiff or too soft, and so for the displacements, above all in layers, chains or molecules."}, "notes": ["The force constants are from frozen waves at 4 distinct wavevectors, on a superlattice that is at least 14 Å across. 3 further waves were calculated apart, and the interpolation doesn't use them.", "The LO–TO splitting is from Born charges and ε∞ found by perturbation theory with r²SCAN.", "The sums over the modes are given whether or not the crystal survives to each temperature, and leave out anharmonicity and thermal expansion.", "An instability between the calculated wavevectors could be missed, as could a weak one to a uniform strain.", "The Debye temperature is that of a Debye spectrum with the same mean frequency, and can lie far from the usual one, which rests on the sound waves.", "Wavevectors q are in the reciprocal axes of the conventional cell.", "The remaining notes are on the crystal's structure and ground state.", "A real form can lie above another if it is made at high pressure or temperature. DFT can also misrank two forms, as r²SCAN puts rutile above anatase, and hcp Co above bcc.", "In a wide-gap oxide of Ti, V, Nb, Ta, Mo or W, the gap in r²SCAN is typically 0 to 15% below the measured edge of absorption, by our tests."], "caution": "The crystal's structure or ground state is in some doubt; see the notes after the results.", "values": {"has_imaginary_modes": false, "highest_frequency_cm-1": 993, "optical_frequencies_at_gamma_cm-1": [30, 35, 40, 40, 42, 44, 44, 47, 48, 49, 51, 56, 58, 60, 61, 64, 66, 67, 67, 68, 71, 74, 74, 76, 76, 76, 78, 80, 80, 82, 85, 88, 88, 90, 90, 90, 92, 95, 98, 109, 110, 110, 110, 112, 112, 125, 128, 129, 130, 132, 134, 138, 138, 140, 140, 145, 146, 169, 170, 171, 172, 179, 184, 185, 185, 187, 190, 190, 193, 194, 195, 197, 200, 202, 202, 206, 209, 209, 210, 218, 221, 222, 223, 223, 223, 233, 235, 236, 236, 237, 238, 239, 240, 285, 286, 292, 293, 298, 300, 300, 300, 301, 302, 302, 304, 304, 305, 308, 310, 310, 311, 311, 312, 314, 316, 316, 316, 317, 317, 318, 318, 319, 320, 321, 323, 325, 327, 327, 328, 328, 329, 332, 333, 334, 336, 337, 338, 342, 342, 345, 345, 352, 354, 357, 358, 363, 364, 370, 371, 374, 375, 375, 375, 827, 829, 830, 830, 830, 831, 831, 831, 832, 832, 833, 834, 834, 834, 835, 836, 836, 837, 838, 838, 838, 838, 840, 842, 842, 843, 844, 844, 845, 948, 962, 966, 966, 969, 971, 972, 973, 973, 973, 973, 977, 986, 986, 987, 989, 990, 990, 992], "frequencies_at_zone_boundary_cm-1": {"q = (1/2, 0, 0)": [22, 22, 23, 23, 34, 34, 45, 45, 46, 46, 48, 48, 55, 55, 60, 60, 61, 61, 65, 65, 67, 67, 68, 68, 70, 70, 72, 72, 75, 75, 78, 78, 87, 87, 87, 87, 94, 94, 101, 101, 103, 103, 110, 110, 112, 112, 123, 123, 126, 126, 128, 128, 135, 135, 135, 135, 143, 143, 143, 143, 148, 148, 150, 150, 183, 183, 187, 187, 187, 187, 190, 190, 194, 194, 202, 202, 203, 203, 204, 204, 218, 218, 219, 219, 224, 224, 234, 234, 235, 235, 238, 238, 238, 238, 257, 257, 286, 286, 292, 292, 300, 300, 300, 300, 302, 302, 304, 304, 307, 307, 308, 308, 309, 309, 311, 311, 314, 314, 316, 316, 317, 317, 319, 319, 322, 322, 322, 322, 326, 326, 327, 327, 328, 328, 331, 331, 332, 332, 341, 341, 342, 342, 344, 344, 354, 354, 357, 357, 367, 367, 367, 367, 373, 373, 381, 381, 828, 828, 830, 830, 830, 830, 832, 832, 832, 832, 834, 834, 834, 834, 835, 835, 838, 838, 838, 838, 839, 839, 840, 840, 844, 844, 844, 844, 945, 945, 965, 965, 969, 969, 971, 971, 973, 973, 973, 973, 986, 986, 988, 988, 990, 990, 992, 992], "q = (1/2, 1/2, 1/2)": [32, 32, 32, 32, 37, 37, 37, 37, 42, 42, 42, 42, 48, 48, 48, 48, 59, 59, 59, 59, 66, 66, 66, 66, 76, 76, 76, 76, 84, 84, 84, 84, 90, 90, 90, 90, 102, 102, 102, 102, 108, 108, 108, 108, 115, 115, 115, 115, 125, 125, 125, 125, 135, 135, 135, 135, 141, 141, 141, 141, 152, 152, 152, 152, 186, 186, 186, 186, 189, 189, 189, 189, 198, 198, 198, 198, 204, 204, 204, 204, 221, 221, 221, 221, 225, 225, 225, 225, 235, 235, 235, 235, 241, 241, 241, 241, 290, 290, 290, 290, 300, 300, 300, 300, 301, 301, 301, 301, 305, 305, 305, 305, 311, 311, 311, 311, 312, 312, 312, 312, 317, 317, 317, 317, 325, 325, 325, 325, 328, 328, 328, 328, 331, 331, 331, 331, 336, 336, 336, 336, 343, 343, 343, 343, 363, 363, 363, 363, 366, 366, 366, 366, 376, 376, 376, 376, 830, 830, 830, 830, 832, 832, 832, 832, 833, 833, 833, 833, 836, 836, 836, 836, 836, 836, 836, 836, 838, 838, 838, 838, 844, 844, 844, 844, 963, 963, 963, 963, 969, 969, 969, 969, 972, 972, 972, 972, 985, 985, 985, 985, 988, 988, 988, 988], "q = (0, 1/2, 1/2)": [32, 32, 32, 32, 44, 44, 44, 44, 46, 46, 46, 46, 50, 50, 50, 50, 52, 52, 52, 52, 65, 65, 65, 65, 71, 71, 71, 71, 80, 80, 80, 80, 90, 90, 90, 90, 94, 94, 94, 94, 107, 107, 107, 107, 111, 111, 111, 111, 125, 125, 125, 125, 134, 134, 134, 134, 144, 144, 144, 144, 174, 174, 174, 174, 182, 182, 182, 182, 189, 189, 189, 189, 199, 199, 199, 199, 208, 208, 208, 208, 212, 212, 212, 212, 224, 224, 224, 224, 234, 234, 234, 234, 240, 240, 240, 240, 290, 290, 290, 290, 299, 299, 299, 299, 302, 302, 302, 302, 304, 304, 304, 304, 312, 312, 312, 312, 314, 314, 314, 314, 316, 316, 316, 316, 322, 322, 322, 322, 329, 329, 329, 329, 333, 333, 333, 333, 334, 334, 334, 334, 343, 343, 343, 343, 362, 362, 362, 362, 368, 368, 368, 368, 376, 376, 376, 376, 830, 830, 830, 830, 832, 832, 832, 832, 834, 834, 834, 834, 835, 835, 835, 835, 837, 837, 837, 837, 838, 838, 838, 838, 844, 844, 844, 844, 962, 962, 962, 962, 969, 969, 969, 969, 973, 973, 973, 973, 985, 985, 985, 985, 988, 988, 988, 988]}, "dispersion_cm-1": {"(ζ, 0, 0)": {"ζ = 0": [0, 0, 0, 30, 35, 40, 41, 42, 44, 44, 47, 48, 49, 51, 56, 58, 59, "…", 989, 990, 990, 991, 992], "ζ = 1/4*": [11, 12, 19, 33, 34, 35, 41, 42, 46, 47, 50, 50, 52, 54, 55, "…", 989, 990, 990, 991, 992], "ζ = 1/2": [22, 22, 23, 23, 34, 34, 45, 45, 46, 46, 48, 48, 55, 55, 60, 60, 61, 61, 65, 65, 67, 67, 68, 68, 70, 70, 72, 72, 75, 75, "…", 973, 973, 986, 986, 988, 988, 990, 990, 992, 992]}, "(0, ζ, 0)": {"ζ = 0": [0, 0, 0, 30, 35, 40, 40, 42, 44, 44, 47, 48, 49, 51, 56, 58, 59, 61, "…", 987, 989, 990, 990, 992], "ζ = 1/4*": [15, 21, 28, 34, 35, 35, 37, 41, 42, 42, 43, 48, 49, 53, 56, "…", 987, 988, 989, 989, 993], "ζ = 1/2": [25, 25, 30, 30, 34, 34, 40, 40, 46, 46, 47, 47, 50, 50, 60, 60, 60, 60, 64, 64, 68, 68, 71, 71, 72, 72, 74, 74, 84, 84, "…", 976, 976, 984, 984, 987, 987, 988, 988, 989, 989]}, "(0, 0, ζ)": {"ζ = 0": [0, 0, 0, 30, 35, 40, 40, 42, 44, 44, 47, 49, 49, 51, 56, 58, 59, 61, "…", 987, 989, 990, 990, 992], "ζ = 1/4*": [14, 22, 32, 34, 37, 37, 39, 42, 46, 47, 48, 48, 50, 52, 54, 54, "…", 987, 988, 989, 992, 992], "ζ = 1/2*": [22, 22, 37, 37, 40, 40, 41, 41, 46, 46, 49, 49, 53, 53, 55, 55, 57, 57, 60, 60, 71, 71, 73, 73, 74, 74, 77, 77, 79, 79, "…", 975, 975, 985, 985, 986, 986, 987, 987, 993, 993]}}, "density_of_states": {"bin_width_cm-1": 50, "percent_of_modes": [6, 13, 11, 7, 10, 4, 20, 6, 0, 0, 0, 0, 0, 0, 0, 0, 14, 0, 0, 10]}, "mean_frequency_cm-1": 368, "mean_frequency_by_element_cm-1": {"Y": 183, "Mo": 302, "O": 415}, "debye_temperature_of_the_mean_frequency_K": 705, "widest_gap_cm-1": 444, "branch_groups": [{"branches": 96, "range_cm-1": [0, 277], "kinetic_energy_percent": {"O": 55, "Y": 23, "Mo": 22}}, {"branches": 48, "range_cm-1": [285, 345], "kinetic_energy_percent": {"O": 85, "Mo": 12}}, {"branches": 12, "range_cm-1": [352, 383], "kinetic_energy_percent": {"O": 78, "Mo": 18}}, {"branches": 28, "range_cm-1": [827, 846], "kinetic_energy_percent": {"O": 80, "Mo": 20}}, {"branches": 20, "range_cm-1": [942, 993], "kinetic_energy_percent": {"O": 93}}], "zero_point_energy_meV_per_atom": 68.4, "vibrational_free_energy_meV_per_atom": {"50 K": 68, "100 K": 65, "200 K": 51, "298 K": 29, "600 K": -73, "1000 K": -262}, "vibrational_entropy_J_per_K_mol_atoms": {"50 K": 3.4, "100 K": 8.6, "200 K": 17.7, "298 K": 24.6, "600 K": 39.2, "1000 K": 51.2}, "isochoric_heat_capacity_J_per_K_mol_atoms": {"50 K": 5.1, "100 K": 10.2, "200 K": 15.9, "298 K": 18.8, "600 K": 22.6, "1000 K": 24.0}, "isochoric_specific_heat_at_298_K_J_per_g_K": 0.485, "mean_on_site_force_constant_N_per_m": {"Y": 217, "Mo": 1005, "O": 260}, "rms_displacement_along_one_axis_at_298_K_Å": {"Y": 0.107, "Mo": 0.116, "O": 0.182}, "rms_displacement_along_one_axis_at_0_K_Å": {"Y": 0.04, "Mo": 0.04, "O": 0.076}, "rms_displacement_by_axis_at_298_K_Å": {"Y": {"a": 0.112, "b": 0.104, "c": 0.105}, "Mo": {"a": 0.118, "b": 0.117, "c": 0.113}, "O": {"a": 0.182, "b": 0.185, "c": 0.178}}}, "structure": {"cell": {"a": 13.981, "b": 10.019, "c": 10.128}, "sites": [["Y", "8d", 0.118, 0.2492, 0.0327], ["Mo", "4c", 0, 0.974, 0.25], ["Mo", "8d", 0.1434, 0.3924, 0.3838], ["O", "8d", 0.0329, 0.3214, 0.4286], ["O", "8d", 0.0606, 0.1273, 0.865], ["O", "8d", 0.0835, 0.0762, 0.1675], ["O", "8d", 0.1395, 0.4338, 0.9111], ["O", "8d", 0.1645, 0.361, 0.215], ["O", "8d", 0.2353, 0.3212, 0.4802]], "relaxed_in": "r²SCAN", "starting_structure": "a calculated one from the Materials Project"}, "ground_state": {"method": "r²SCAN", "program": "dft", "energy_above_hull_meV_per_atom": 8, "magnetic_order": "none"}, "notes_on_the_results": {"notes": ["For the interpolation, each force constant, apart from the dipoles' part, which is summed by Ewald's method, is shared among its pair's periodic images, with weights that fall as the seventh power of their distance, and the shares are then adjusted to meet Born and Huang's conditions of rotational invariance and zero stress. That leaves the modes at the superlattice's own wavevectors as they were calculated.", "Calculated apart, the lowest mode is 25 cm⁻¹ at q = (0, 1/2, 0), where the interpolation gives 23, and 18 cm⁻¹ at q = (1/2, 1/2, 0), where the interpolation gives 14, and 12 cm⁻¹ at q = (0, 0, 1/5), where the interpolation gives 12.", "The optical frequencies at Γ are without the shift of the longitudinal modes, which takes none above the highest.", "The zone's boundary is listed only where a wave doubles the cell. The softest mode there has 44% of its kinetic energy on Mo, 34% on O and 22% on Y, and moves the atoms mostly along c. O moves furthest.", "The dispersion's lines are in the reciprocal axes of the conventional cell, and run from Γ up to the wave that doubles the primitive cell. A point with * is interpolated, which is least sure for the lowest branches, and can make a real mode imaginary, or an imaginary one real. At ζ = 0 the longitudinal modes have their shift for that direction. Only the lowest and the highest modes are listed, and … stands for the rest.", "The remaining notes are on the crystal's structure and ground state.", "The crystal lies 8 meV per atom above another structure of this formula, one built by analogy with a form of Sm₂Mo₃O₁₂, in space group C2/c."]}, "run_times": {"this_property": ["r²SCAN single point, 212 runs: from 30 s (68 atoms, 8 k-points) to 18 min (340 atoms, 4 k-points) on 16 vCPUs, summing to 11 h.", "r²SCAN DFPT permittivity and Born charges with their ground state (68 atoms, 8 k-points, further k-points of its own for the field's response): 90 s on 16 vCPUs (AMD EPYC).", "phonopy, phonon spectrum and thermal properties from given force constants (68 atoms): 21 s on 4 vCPUs (AMD EPYC).", "phonopy, phonon spectrum and thermal properties from given force constants (68 atoms): 3.9 min on 1 vCPU (Intel Xeon).", "phonopy, phonon density of states from given force constants (68 atoms): 19 s on 1 vCPU (Intel Xeon).", "phonopy, phonon dispersion from given force constants (68 atoms): 8 s on 1 vCPU (Intel Xeon).", "Together these used 177 vCPU-hours."]}}